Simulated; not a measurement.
{"formula": "V", "space_group": "Im-3m", "property": "the elastic constants, and the bulk, shear and Young's moduli", "method": {"name": "small strains, starting from the crystal as relaxed in optB86b-vdW", "program": "VASP 6.6.1", "run_in": "optB86b-vdW", "as_run": ["VASP strained the relaxed crystal, in optB86b-vdW."], "in_general": "The cell is strained slightly along each independent direction, its atoms are relaxed, and the elastic constants are read from the stresses, in the ground state's own method and magnetic order. The moduli are Hill's means for a dense polycrystal at 0 K. They say how a perfect crystal gives at first, and nothing of when it yields or breaks. Our DFT code, VASP or ABINIT gives the forces and stresses, and our own scripts fit the constants to them. Outside our DFT code they also relax the atoms, and they correct VASP's stress for its cutoff."}, "notes": ["VASP strained the relaxed crystal, in optB86b-vdW."], "caution": "Some of these results are doubtful; see the notes after them.", "values": {"bulk_modulus_in_GPa": 191, "shear_modulus_in_GPa": 29, "Young's_modulus_in_GPa": 82}, "structure": {"cell": {"a": 2.972}, "sites": [["V", "2a", 0, 0, 0]], "relaxed_in": "optB86b-vdW", "starting_structure": "a measured one from the Crystallography Open Database"}, "notes_on_the_results": {"notes": ["Elastic constants in GPa (atoms relaxed under strains of about 2%): C₁₁ = 276, C₁₂ = 148, C₄₄ = 15.4.", "A polycrystal, by Hill's mean: bulk modulus 191 GPa, shear modulus 28.5 GPa, Young's modulus 81.5 GPa, Poisson's ratio 0.43. The crystal is so anisotropic that the mean is only a rough guide, since Reuss's and Voigt's bounds put the shear modulus between 22.2 and 34.9 GPa."]}, "run_times": {"this_calculation": ["The learned potential PET-OMat, finite-difference Hessian to precondition DFT's relaxation, 2 runs (1 atom): 1 s each on 4 vCPUs (AMD EPYC).", "VASP, optB86b-vdW relaxation in a fixed cell for the elastic constants, 2 runs (1 atom, 32×32×32 k-mesh, 1 step): 96 s to 1.9 min each on 16 vCPUs.", "Together these used 56 vCPU-minutes."]}}